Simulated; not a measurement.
{"formula": "Sr2YSbO6", "space_group": "R-3", "property": "electric field gradients and quadrupole couplings", "method": {"name": "r²SCAN", "program": "dft", "known_error": "In our tests on 74 crystals, 83 quadrupole couplings of various elements lay typically 10% from the measured ones, and within 25% four times in five, though small ones can be far off."}, "notes": ["The gradients are for atoms at rest. Vzz is the tensor's principal value of largest size. A coupling is the size of eQVzz/h, for the isotope's tabulated quadrupole moment Q (Stone, IAEA, INDC(NDS)-0833, 2021).", "Spin–orbit coupling is left out, which can move the gradients at and beside Sb. In our tests it moved some heavy elements' by next to nothing, and Bi's in Bi₂Se₃ by over half.", "The remaining notes are on the crystal's structure and ground state.", "The gap in r²SCAN is typically 20 to 30% too narrow, by our tests."], "caution": "The crystal's structure or ground state is in some doubt; see the notes after the results.", "values": {"sites": {"Sr": {"Vzz_1e21_V_per_m2": 5.21, "asymmetry": 0.0, "isotope": "87Sr", "quadrupole_coupling_size_MHz": 38.4, "highest_NQR_line_MHz": 6.4}, "Y": {"Vzz_1e21_V_per_m2": 3.1, "asymmetry": 0.0}, "Sb": {"Vzz_1e21_V_per_m2": 0.36, "asymmetry": 0.0, "Vzz_axis": "along c", "isotope": "121Sb", "quadrupole_coupling_size_MHz": 4.67, "highest_NQR_line_MHz": 1.4}, "O": {"Vzz_1e21_V_per_m2": 6.58, "asymmetry": 0.26, "isotope": "17O", "quadrupole_coupling_size_MHz": 4.07, "highest_NQR_line_MHz": 1.21}}}, "structure": {"cell": {"a": 5.874, "c": 14.157}, "sites": [["Sr", "6c", 0, 0, 0.254], ["Y", "3a", 0, 0, 0], ["Sb", "3b", 0, 0, 0.5], ["O", "18f", 0.0233, 0.4427, 0.2471]], "relaxed_in": "r²SCAN", "starting_structure": "a calculated one from the Alexandria database"}, "ground_state": {"method": "r²SCAN", "program": "dft", "energy_above_hull_meV_per_atom": 7, "magnetic_order": "none"}, "notes_on_the_results": {"notes": ["By Löwdin's projections, Sb's p orbital along the axis of Vzz holds 0.60 electrons, and the two across it 0.59 each on average. These counts move charge from anions to cations, so they compare only between sites with like neighbours, and to about 0.03 electron. In our tests an imbalance of under 0.2 electron followed the gradient poorly.", "The remaining notes are on the crystal's structure and ground state.", "The crystal lies 7 meV per atom above another structure of this formula, one from the Materials Project in space group P2_1/c."]}, "run_times": {"this_property": ["r²SCAN single point with electric field gradients (10 atoms, 7×7×7 k-mesh): 9 s on 4 vCPUs (AMD EPYC).", "r²SCAN single point (10 atoms, 7×7×7 k-mesh): 11 s on 4 vCPUs (AMD EPYC).", "Together these used 80 vCPU-seconds."]}}